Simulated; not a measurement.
{"formula": "K3U2HfS6", "space_group": "C2/m", "property": "electric field gradients and quadrupole couplings", "method": {"name": "r²SCAN", "program": "dft", "known_error": "In our tests on 74 crystals, none a known magnet or with a U, 83 quadrupole couplings lay typically 10% from the measured ones, but small ones can be far off, and in four salts with nearly degenerate d orbitals Fe's Mössbauer splittings were mostly 1.6 to 3 times too large."}, "notes": ["The gradients are for atoms at rest. Vzz is the tensor's principal value of largest size. A coupling is the size of eQVzz/h, for the isotope's tabulated quadrupole moment Q (Stone, IAEA, INDC(NDS)-0833, 2021). A site's number counts its element's sites in the structure's order.", "Spin–orbit coupling is left out, which can move the gradients at and beside U and Hf. In our tests it moved some heavy elements' by next to nothing, and Bi's in Bi₂Se₃ by over half.", "The remaining notes are on the crystal's structure and ground state.", "A partly filled 5f shell has several states in r²SCAN, and a calculation can end in one that is up to 0.1 eV per atom above the lowest, with another gap and another ranking of the magnetic orders. In our tests, r²SCAN's volumes for metals with moments on uranium ran from 4% too small to 7% too large.", "DFT can miss strong correlation in the 5f bands of uranium, so the real states at the Fermi level may be quite different.", "r²SCAN can give a metal moments that are too large, or that the real one lacks, and can choose the wrong order."], "caution": "Some of these results are doubtful; see the notes after them.", "structure": {"cell": {"a": 6.894, "b": 11.924, "c": 7.735, "beta": 107.33}, "sites": [["K", "2a", 0, 0, 0], ["K", "4g", 0, 0.33, 0], ["U", "4h", 0, 0.1665, 0.5], ["Hf", "2d", 0, 0.5, 0.5], ["S", "4i", 0.2574, 0, 0.7046], ["S", "8j", 0.2244, 0.3444, 0.7047]], "relaxed_in": "r²SCAN", "starting_structure": "a calculated one from the Alexandria database"}, "values": {"sites": {"K1": {"Vzz_1e21_V_per_m2": -2.41, "asymmetry": 0.29, "Vzz_axis": "at 38° to its shortest bond (to S)", "isotope": "39K", "quadrupole_coupling_size_MHz": 3.52, "highest_NQR_line_MHz": 1.78}, "K2": {"Vzz_1e21_V_per_m2": -2.13, "asymmetry": 0.04, "Vzz_axis": "at 36° to its shortest bond (to S)", "isotope": "39K", "quadrupole_coupling_size_MHz": 3.11, "highest_NQR_line_MHz": 1.55}, "U": {"Vzz_1e21_V_per_m2": null}, "Hf": {"Vzz_1e21_V_per_m2": -2.99, "asymmetry": 0.27, "isotope": "177Hf", "quadrupole_coupling_size_MHz": 244, "highest_NQR_line_MHz": 51.9}, "S1": {"Vzz_1e21_V_per_m2": 2.42, "asymmetry": 0.04, "isotope": "33S", "quadrupole_coupling_size_MHz": 4.07, "highest_NQR_line_MHz": 2.03}, "S2": {"Vzz_1e21_V_per_m2": 2.44, "asymmetry": 0.03, "isotope": "33S", "quadrupole_coupling_size_MHz": 4.1, "highest_NQR_line_MHz": 2.05}}}, "ground_state": {"method": "r²SCAN", "program": "dft", "energy_above_hull_meV_per_atom": 30, "magnetic_order": "antiferromagnetic"}, "notes_on_the_results": {"notes": ["In 10²¹ V/m², Vzz comes out as +11.4 (asymmetry 0.06) at U. That isn't given as a value, since the f shell may be partly filled, and this calculation can't be relied on for which of its orbitals are filled.", "At Hf, S1 and S2, a coarser mesh of k-points may change the gradient by up to a quarter, or by 0.04 × 10²¹ V/m² where it is small.", "The gradients are those of the magnetic state, whose order, uneven filling of the orbitals or slight distortion can give a site a gradient or an asymmetry that the structure's symmetry forbids. Where it makes a site's atoms differ, the largest is given. Vzz runs from +2.30 to +2.44 at S2. An NQR line leaves out the hyperfine field of that order, which would split it.", "The remaining notes are on the crystal's structure and ground state.", "The ground state's moments on uranium are the spins alone, without the orbital moments that spin–orbit coupling brings. The real moments on uranium, and their order, may be quite different, and in many such metals they vanish.", "In its magnetic order, a distortion strains the crystal by up to 0.3% and shifts atoms by up to 0.01 Å, which is averaged out in the structure that is given."]}, "run_times": {"this_property": ["r²SCAN single point with electric field gradients, 2 runs (24 atoms, spin-polarised): 15 min (168 k-points) and 26 min (336 k-points) on 32 vCPUs (Intel Xeon)."]}}